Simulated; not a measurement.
{"formula": "NaLaIn2Cl6", "space_group": "R3", "property": "electric field gradients and quadrupole couplings", "method": {"name": "r²SCAN+rVV10", "program": "dft", "known_error": "In our tests on 74 crystals, 83 quadrupole couplings of various elements lay typically 10% from the measured ones, and within 25% four times in five, though small ones can be far off."}, "notes": ["The gradients are for atoms at rest. Vzz is the tensor's principal value of largest size. A coupling is the size of eQVzz/h, for the isotope's tabulated quadrupole moment Q (Stone, IAEA, INDC(NDS)-0833, 2021). A site's number counts its element's sites in the structure's order.", "Spin–orbit coupling is left out, which can move the gradients at and beside In. In our tests it moved some heavy elements' by next to nothing, and Bi's in Bi₂Se₃ by over half.", "The remaining notes are on the crystal's structure and ground state.", "The gap of a halide in r²SCAN+rVV10 is typically 25 to 35% too narrow, by our tests."], "caution": "Some of these results are doubtful; see the notes after them.", "values": {"sites": {"Na": {"Vzz_1e21_V_per_m2": 0.31, "asymmetry": 0.0, "isotope": "23Na", "quadrupole_coupling_size_MHz": 0.784, "highest_NQR_line_MHz": 0.392}, "La": {"Vzz_1e21_V_per_m2": 4.56, "asymmetry": 0.0, "isotope": "139La", "quadrupole_coupling_size_MHz": 22.7, "highest_NQR_line_MHz": 4.86}, "In1": {"Vzz_1e21_V_per_m2": -0.77, "asymmetry": 0.0, "isotope": "115In", "quadrupole_coupling_size_MHz": 14.4, "highest_NQR_line_MHz": 2.41}, "In2": {"Vzz_1e21_V_per_m2": -0.36, "asymmetry": 0.0, "isotope": "115In", "quadrupole_coupling_size_MHz": 6.63, "highest_NQR_line_MHz": 1.11}, "Cl1": {"Vzz_1e21_V_per_m2": -1.92, "asymmetry": 0.9, "Vzz_axis": "at 70° to its shortest bond (to Na)", "isotope": "35Cl", "quadrupole_coupling_size_MHz": 3.79, "highest_NQR_line_MHz": 2.14}, "Cl2": {"Vzz_1e21_V_per_m2": -1.72, "asymmetry": 0.58, "Vzz_axis": "at 88° to its shortest bond (to La)", "isotope": "35Cl", "quadrupole_coupling_size_MHz": 3.41, "highest_NQR_line_MHz": 1.79}}}, "structure": {"cell": {"a": 7.648, "c": 17.979}, "sites": [["Na", "3a", 0, 0, 0], ["La", "3a", 0, 0, 0.4968], ["In", "3a", 0, 0, 0.2689], ["In", "3a", 0, 0, 0.7734], ["Cl", "9b", 0.0894, 0.7301, 0.0641], ["Cl", "9b", 0.0936, 0.3568, 0.568]], "relaxed_in": "r²SCAN+rVV10", "starting_structure": "a calculated one from the Alexandria database"}, "ground_state": {"method": "r²SCAN+rVV10", "program": "dft", "energy_above_hull_meV_per_atom": 74, "magnetic_order": "none"}, "notes_on_the_results": {"notes": ["By Löwdin's projections, Cl1's p orbital along the axis of Vzz holds 1.86 electrons, and the two across it 1.82 each on average; Cl2's p orbital along the axis of Vzz holds 1.86 electrons, and the two across it 1.81 each on average. These counts move charge from anions to cations, so they compare only between sites with like neighbours, and to about 0.03 electron. In our tests an imbalance of under 0.2 electron followed the gradient poorly.", "Where the asymmetry is near 1, Vzz's sign and axis say little."]}, "run_times": {"this_property": ["r²SCAN+rVV10 single point with electric field gradients (10 atoms, 5×5×5 k-mesh): 31 s on 4 vCPUs (Intel Xeon).", "r²SCAN+rVV10 single point (10 atoms, 5×5×5 k-mesh): 36 s on 4 vCPUs (Intel Xeon).", "Together these used 4.5 vCPU-minutes."]}}